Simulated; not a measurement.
{"formula": "Ga2GeO5", "space_group": "Cmcm", "property": "point defect", "of": {"defect": "Fe on Ga's site"}, "method": {"name": "HSE06 supercell at one k-point, with the atoms held where r²SCAN left them after a search in PBEsol, and corrected for its size", "program": "VASP 6.6.1, with our DFT code for the band gap and the permittivities, and pydefect 0.10.1 for the correction", "known_error": "Twelve levels of V to Ni in five semiconductors, none an oxide or halide, lay 0.2 eV too near the valence band on average and up to 0.75."}, "notes": ["Charges from +3 to −3 were calculated, in a supercell of 80 atoms whose images lie 9.6 Å apart. There, at one mean-value k-point, away from Γ, VASP relaxed 36 defect structures with PBEsol, and then, with r²SCAN, the best at each charge that the defect held. A relaxation stops, often at its first step in the second functional, once it is predicted to gain under 4 meV more in the first or 8 meV in the second, and that gain is counted. One that runs out of steps may have up to 50 meV left. The size correction (after Kumagai and Oba) uses a static permittivity of 10 to 36 by axis.", "VASP then ran HSE06 on five of the defect's structures and on the perfect cell, with the atoms held. Those are the states that were stable in r²SCAN or might become so, with any other spin that lay lowest in PBEsol but that neither of the two could hold, and the hybrid hasn't tested any other charge. The valence-band top is the perfect cell's highest level, moved by r²SCAN's step from its k-point to the true top, and the gap of 4.5 eV is HSE06's by our DFT code.", "Where Fe has a partly filled d or f shell, its levels are less sure, since its structures and spins come from semilocal functionals, and a hybrid too can misplace such a shell.", "Only the nearest neighbours are listed, so longer bonds may be left out.", "The remaining notes are on the crystal's structure and ground state.", "The gap in r²SCAN is typically 20 to 30% too narrow, by our tests."], "caution": "Some of these results are doubtful; see the notes after them.", "structure": {"cell": {"a": 3.65, "b": 9.767, "c": 9.594}, "sites": [["Ga", "8f", 0, 0.133, 0.0678], ["Ge", "4c", 0, 0.8149, 0.25], ["O", "4c", 0, 0.2566, 0.25], ["O", "8f", 0, 0.0549, 0.6157], ["O", "8f", 0, 0.3112, 0.589]], "relaxed_in": "r²SCAN", "starting_structure": "a calculated one from the Alexandria database"}, "values": {"host_band_gap_eV": 4.55, "stable_charges": [2, 1, 0, -1], "transition_levels": [{"charges": "+2/+1", "above_valence_band_eV": 0.43, "below_conduction_band_eV": 4.12}, {"charges": "+1/0", "above_valence_band_eV": 0.94, "below_conduction_band_eV": 3.61}, {"charges": "0/-1", "above_valence_band_eV": 3.71, "below_conduction_band_eV": 0.84}]}, "ground_state": {"method": "r²SCAN", "program": "our DFT code", "energy_above_hull_meV_per_atom": 56, "magnetic_order": "none"}, "notes_on_the_results": {"notes": ["As the Fermi level rises through the gap, the defect's charge goes from +2 to +1, then 0, then −1. (+2/+1) lies 0.43 eV above the valence-band top and 4.12 eV below the conduction-band bottom. (+1/0) lies 0.94 eV above the valence-band top and 3.61 eV below the conduction-band bottom. (0/−1) lies 3.71 eV above the valence-band top and 0.84 eV below the conduction-band bottom.", "Counting from the valence-band top, the study from r²SCAN's energies, in the same gap, has (+2/+1) at 1.19 eV; (+1/0) at 1.69 eV; (0/−1) at 4.03 eV.", "At a charge of −1, with four unpaired electrons and 94% of the atoms' spin on one Fe, it has 5 O at 1.96 to 2.26 Å, where Ga had 6 O at 1.89 to 2.30 Å (of which 1 O is now 2.52 Å away). At a charge of 0, with five unpaired electrons and 87% of the atoms' spin on one Fe, it has 6 O at 1.89 to 2.31 Å, where Ga had 6 O at 1.89 to 2.30 Å. At a charge of +1, with four unpaired electrons and 89% of the atoms' spin on one Fe, it has 6 O at 1.84 to 2.35 Å, where Ga had 6 O at 1.89 to 2.30 Å. At a charge of +2, with three unpaired electrons and 89% of the atoms' spin on one Fe, it has 6 O at 1.82 to 2.01 Å, where Ga had 6 O at 1.89 to 2.30 Å.", "In HSE06 some of the charge is in a band at a charge of +3, so that state is left out.", "HSE06 often makes so wide a gap too narrow, by a few tenths of an eV or, in the widest, by over 2 eV, so levels may lie further from one edge or both than is given, and one just inside the true gap may be missed."]}, "run_times": {"this_property": ["Our DFT code, r²SCAN single point (16 atoms, 81 k-points): 7 s on 4 vCPUs (AMD EPYC).", "Our DFT code, HSE06 single point with band energies (16 atoms, 30 k-points, bands at 3 k-points): 43 s on 16 vCPUs (AMD EPYC).", "Our DFT code, r²SCAN single point with band energies (16 atoms, 108 k-points, bands at 4 k-points): 9 s on 4 vCPUs (AMD EPYC).", "Our DFT code, r²SCAN DFPT Γ-point phonons, permittivity and Born charges with their ground state (16 atoms, 81 k-points, further k-points of its own for the field's response): 37 s on 16 vCPUs (AMD EPYC).", "pydefect, finite-size charge corrections, 46 runs: 2 to 4 s each on 4 vCPUs, summing to 2.2 min.", "Its runs, timed or not, include those on the perfect crystal, and the semilocal search for the defect's structures."]}}